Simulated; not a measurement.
{"formula": "SrYScTe4", "space_group": "P2/m", "property": "Seebeck coefficient against doping and temperature", "of": {"carriers": "holes"}, "method": {"name": "Boltzmann equation at a constant relaxation time, on HSE06's bands with spin–orbit coupling, as our own script fitted them to its levels and r²SCAN's", "program": "The DFT code and BoltzTraP2 26.3.1", "known_error": "In our tests on 16 doped crystals with gaps under 1 eV in r²SCAN, it missed 66 measured coefficients by 20 μV/K in the median, and nine in ten by under 70."}, "notes": ["BoltzTraP2 interpolated the bands from 370 k-points that symmetry leaves distinct, and misses further points near the edges by about 1 meV.", "Each mass is that of one parabolic band with as many holes and the same conductivity or Seebeck coefficient. Those are of the holes alone, and count the undoped crystal's own among them.", "The values without an axis are for grains of all orientations side by side. In so low a symmetry the axes are the conductivity's principal ones, which are found anew at each doping and temperature.", "While one sign of carrier conducts, the coefficient depends on how the relaxation time changes with energy, and not on its length. The second set of values has scattering in proportion to the density of states, which in doped crystals missed measurements by more, nearly always falling short, and sometimes had the wrong sign.", "Doping only moves the Fermi level in the static crystal's bands, which is crude at 10²¹ per cm³. Phonon drag and polarons are left out, and whether the crystal can be so doped or so heated isn't calculated.", "The remaining notes are on the crystal's structure and ground state.", "Without spin–orbit coupling, a narrow gap in r²SCAN+rVV10 of a compound of Sb, Te, Hg or Tl can be too wide as well as too narrow.", "With spin–orbit coupling a gap in r²SCAN+rVV10 is usually too narrow, so it needn't be nearer the real one than the gap without."], "caution": "Some of these results are doubtful; see the notes after them.", "structure": {"cell": {"a": 7.324, "b": 4.351, "c": 7.895, "beta": 107.87}, "sites": [["Sr", "1a", 0, 0, 0], ["Y", "1f", 0, 0.5, 0.5], ["Sc", "1g", 0.5, 0, 0.5], ["Te", "2m", 0.2576, 0, 0.729], ["Te", "2n", 0.2764, 0.5, 0.2731]], "relaxed_in": "r²SCAN+rVV10", "starting_structure": "a calculated one, made by putting other elements into a structure from the Materials Project or the Crystallography Open Database and relaxing it with the learned potential PET-OMat"}, "values": {"net_doping_per_cm3": [1e+18, 1e+19, 1e+20, 1e+21], "seebeck_coefficient_microvolt_per_K": {"300 K": [350, 168, 57, null], "600 K": [454, 264, 117, null], "900 K": [342, 331, 168, 58]}, "seebeck_coefficient_with_scattering_by_density_of_states_microvolt_per_K": {"300 K": [289, 114, 8, null], "600 K": [380, 189, 39, null], "900 K": [367, 244, 77, 5]}, "seebeck_coefficient_by_axis_microvolt_per_K": {"best conducting": {"300 K": [350, 168, 56, null], "600 K": [452, 261, 112, null], "900 K": [417, 326, 160, 64]}, "second": {"300 K": [351, 169, 60, null], "600 K": [457, 267, 122, null], "900 K": [323, 336, 172, 48]}, "third": {"300 K": [346, 165, 54, null], "600 K": [451, 262, 123, null], "900 K": [128, 334, 183, 71]}}, "conductivity_over_relaxation_time_1e18_per_ohm_m_s": {"300 K": [0.097, 0.92, 6.7, null], "600 K": [0.08, 0.78, 6.2, null], "900 K": [0.094, 0.66, 5.6, 34]}, "conductivity_over_relaxation_time_by_axis_1e18_per_ohm_m_s": {"best conducting": {"300 K": [0.14, 1.4, 9.7, null], "600 K": [0.12, 1.1, 8.9, null], "900 K": [0.13, 0.94, 7.9, 47]}, "second": {"300 K": [0.12, 1.1, 8.5, null], "600 K": [0.1, 0.98, 8.0, null], "900 K": [0.12, 0.85, 7.4, 42]}, "third": {"300 K": [0.027, 0.26, 1.7, null], "600 K": [0.022, 0.21, 1.7, null], "900 K": [0.033, 0.18, 1.6, 13]}}, "undoped_seebeck_coefficient_microvolt_per_K": {"600 K": 66, "900 K": 6}, "undoped_seebeck_coefficient_with_scattering_by_density_of_states_microvolt_per_K": {"600 K": 385, "900 K": 250}, "undoped_seebeck_coefficient_by_axis_microvolt_per_K": {"best conducting": {"600 K": -14, "900 K": -38}, "second": {"600 K": 236, "900 K": 136}, "third": {"600 K": -114, "900 K": -169}}, "undoped_conductivity_over_relaxation_time_1e18_per_ohm_m_s": {"600 K": 0.0032, "900 K": 0.065}, "undoped_conductivity_over_relaxation_time_by_axis_1e18_per_ohm_m_s": {"best conducting": {"600 K": 0.0045, "900 K": 0.089}, "second": {"600 K": 0.0037, "900 K": 0.073}, "third": {"600 K": 0.0015, "900 K": 0.032}}, "undoped_carriers_of_each_sign_per_cm3": {"600 K": 2.3e+16, "900 K": 5.2e+17}, "fermi_level_below_the_valence_band_top_eV": {"300 K": [-0.04, 0.04, 0.19, null], "600 K": [-0.14, -0.01, 0.16, null], "900 K": [-0.26, -0.09, 0.13, 0.5]}, "conductivity_mass_in_electron_masses": {"300 K": [0.29, 0.31, 0.42, null], "600 K": [0.35, 0.36, 0.46, null], "900 K": [0.42, 0.43, 0.5, 0.83]}, "seebeck_mass_in_electron_masses": {"300 K": [0.33, 0.34, 0.42, null], "600 K": [0.37, 0.38, 0.47, null], "900 K": [0.44, 0.45, 0.52, 0.66]}, "highest_power_factor_over_relaxation_time_1e10_W_per_m_K2_s": {"300 K": 2.8, "600 K": 9.3, "900 K": 17}, "doping_at_that_power_factor_per_cm3": {"300 K": 3e+20, "600 K": 3e+20, "900 K": 3e+20}, "seebeck_coefficient_at_that_power_factor_microvolt_per_K": {"300 K": 44, "600 K": 81, "900 K": 116}, "with_a_coefficient_of_at_least_100_microvolt_per_K": {"highest_power_factor_over_relaxation_time_1e10_W_per_m_K2_s": {"300 K": 2.7, "600 K": 8.9}, "doping_at_that_power_factor_per_cm3": {"300 K": 2e+19, "600 K": 2e+20}, "seebeck_coefficient_at_that_power_factor_microvolt_per_K": {"300 K": 137, "600 K": 101}}, "gap_of_these_bands_eV": 0.73}, "ground_state": {"method": "r²SCAN+rVV10", "program": "dft", "energy_above_hull_meV_per_atom": 36, "magnetic_order": "none"}, "notes_on_the_results": {"notes": ["The bands are r²SCAN's, corrected by a fit to HSE06's own levels at 50 k-points. Near the edges the fit misses a point that is left out of it by about 2 meV, on average.", "The bands have a gap of 0.73 eV, against a gap of 0.39 eV in r²SCAN with spin–orbit coupling. HSE06 was made self-consistent on a thin k-mesh, which can widen a narrow gap by about 0.05 eV.", "Within 0.3 eV of their top, the valence bands have maxima at Γ (one valley) and at Γ (one valley, 0.26 eV lower).", "The undoped crystal's own electrons and holes change the coefficient by 10 μV/K or more up to 10¹⁸ per cm³ at 900 K, and the second set's often at heavier doping and lower temperature too. Those values hang on the gap, and on giving electrons and holes the same relaxation time.", "The undoped values hang on the gap, and the coefficient above all on the assumption that electrons and holes have the same relaxation time. At 600 K they hold only for a perfect crystal, since a real one's defects can outnumber so few carriers. At 300 K the gap is too wide for the sums to give them.", "A null Seebeck coefficient at one doping is where the Fermi level would lie over 0.5 eV beyond the gap, which wasn't calculated.", "The highest power factor is sought among the dopings of 10¹⁷ to 10²¹ per cm³ that give the coefficient the carriers' own sign, and leave the Fermi level within 0.5 eV of the gap. At 300 and 600 K its coefficient is under 100 μV/K in size, so the carriers' own conduction of heat would leave a poor thermoelectric."]}, "run_times": {"this_property": ["r²SCAN single point, 2 runs (7 atoms): 6 s (36 k-points) and 13 s (168 k-points) on 4 vCPUs (AMD EPYC).", "r²SCAN single point with band energies (7 atoms, 100 k-points, bands at 144 k-points): 37 s on 16 vCPUs (Intel Xeon).", "r²SCAN single point with band energies (7 atoms, 100 k-points, bands at 15 k-points): 15 s on 4 vCPUs (AMD EPYC).", "r²SCAN+SOC single point with band energies, 8 runs (7 atoms, 80 k-points): from 9 s (bands at 10 k-points) to 72 s (bands at 89 k-points) on 16 vCPUs, summing to 3.7 min.", "Gaussian-process model of a hybrid's correction to the bands, 3 runs: 1 to 2 s each on 4 vCPUs (Intel Xeon), summing to 4 s.", "HSE06+SOC single point with band energies, 2 runs (7 atoms, 16 k-points, light settings): 71 s (bands at 18 k-points) and 2.3 min (bands at 22 k-points) on 16 vCPUs (Intel Xeon).", "BoltzTraP2, band interpolation and Boltzmann transport (7 atoms, 6 bands, 370 irreducible k-points): 14 s on 4 vCPUs (Intel Xeon).", "BoltzTraP2, band interpolation and search for valleys (7 atoms, 6 bands, 370 irreducible k-points): 12 s on 4 vCPUs (Intel Xeon).", "Together these used 2.1 vCPU-hours."]}}